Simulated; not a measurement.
{"formula": "CsRb2Mn3Cl9", "space_group": "R-3m", "property": "relaxed structure and formation energy", "method": {"name": "r²SCAN+U+rVV10 (U = 1.7 eV on Mn)", "program": "dft", "known_error": "On oxides and halides with a U in our tests, it missed measured formation enthalpies by 0.03 eV per atom and volumes by 2% on average. Its competing phases and elements may have used any of our builds. Put on one zero, their energies agreed within 0.13 meV per atom in nine of ten, but about one magnetic run in fifty ended in another state."}, "notes": ["A learned potential took the relaxation's first steps, and DFT finished it. No distortion of lower symmetry was looked for, except any that an order of spins or orbitals brings, so the crystal may be unstable against one.", "The hull is built from a list of measured and predicted phases of these elements, in the same method. Most of those were relaxed by a learned potential and then loosely by DFT, which in a few left the potential's cell as it was.", "The energies of the metals with a U, and of O₂, F₂ and Cl₂, each have a shift that is fitted to measured formation enthalpies.", "A label such as Mn1 counts that element's sites, in the structure's order.", "The formation energy is relative to bcc Cs, bcc Rb, Mn's fitted energy and Cl₂'s fitted energy.", "Our list of phases has no other structure of this formula, so none was compared.", "Its gap is called direct or indirect in the zone of the magnetic cell, which is twice as large as the crystal's primitive cell and folds its bands.", "In our tests on five chlorides and bromides, the gap in r²SCAN with a U was up to 1.5 eV too narrow.", "r²SCAN+U+rVV10 can choose the wrong magnetic order, or give one to a crystal that really has none."], "values": {"formation_energy_eV_per_atom": -1.946, "energy_above_hull_meV_per_atom": 4, "band_gap_eV": 4.41, "gap_is_direct": true, "least_direct_gap_eV": 4.41, "density_g_per_cm3": 3.3, "volume_Å3_per_atom": 26.46, "magnetic_order": "antiferromagnetic", "kind_of_order_is_decided_in_this_method": true, "net_moment_μB_per_formula_unit": 0.0, "dimensions_of_bonding": 3, "is_polar": false, "nearest_neighbours_Å": {"Mn–Cl": 2.5, "Cs–Cl": 3.56, "Rb–Cl": 3.57}, "neighbours": {"Cs": "12 Cl (6 at 3.56 and 6 at 3.65 Å) [CsCl₁₂ cuboctahedron]", "Rb": "12 Cl (6 at 3.57, 3 at 3.66 and 3 at 3.68 Å) [RbCl₁₂ anticuboctahedron]", "Mn1": "6 Cl at 2.52 Å [MnCl₆ octahedron]", "Mn2": "6 Cl (3 at 2.50 and 3 at 2.55 Å) [MnCl₆ octahedron]", "Cl1": "2 Mn at 2.50 Å (180° apart), 2 Cs at 3.56 Å and 2 Rb at 3.68 Å", "Cl2": "2 Mn at 2.52 and 2.55 Å (75° apart), 3 Rb (2 at 3.57 and 1 at 3.66 Å) and 1 Cs at 3.65 Å"}, "shortest_distances_of_other_pairs_Å": {"Mn–Mn": 3.09}, "lowest_mixture_of_other_formulas": [{"formula": "RbMnCl3", "space_group": "P6_3/mmc", "share_of_atoms": 0.667, "formation_energy_eV_per_atom": -1.933, "structure_is_from": "the Materials Project"}, {"formula": "CsMnCl3", "space_group": "R-3m", "share_of_atoms": 0.333, "formation_energy_eV_per_atom": -1.982, "structure_is_from": "the Materials Project"}], "energy_above_that_mixture_meV_per_atom": 4}, "structure": {"cell": {"a": 7.129, "c": 27.056}, "sites": [["Cs", "3a", 0, 0, 0], ["Rb", "6c", 0, 0, 0.2208], ["Mn", "3b", 0, 0, 0.5], ["Mn", "6c", 0, 0, 0.3856], ["Cl", "9e", 0.5, 0, 0], ["Cl", "18h", 0.1626, 0.8374, 0.5564]], "relaxed_in": "r²SCAN+U+rVV10 (U = 1.7 eV on Mn)", "before_relaxation": {"source": "a calculated one, made by putting other elements into a structure from the Materials Project or the Crystallography Open Database and relaxing it with the learned potential PET-OMat", "space_group": "R-3m", "cell": {"a": 7.321, "c": 27.486}, "sites": [["Cs", "3a", 0, 0, 0], ["Rb", "6c", 0, 0, 0.2218], ["Mn", "3b", 0, 0, 0.5], ["Mn", "6c", 0, 0, 0.3845], ["Cl", "9e", 0.5, 0, 0], ["Cl", "18h", 0.157, 0.843, 0.557]]}}, "notes_on_the_results": {"notes": ["Through its 6 Cl, Mn1 shares faces with 2 Mn. Through its 6 Cl, Mn2 shares a face with 1 Mn, and corners with 3 Mn (Mn–Cl–Mn 180°). That count leaves out Cs and Rb.", "Occupations of the d shells' natural orbitals, out of 1 for each spin, with U = 1.7 eV on Mn: Mn1, majority 1.00 × 2, 0.99 × 3 and minority 0.10 × 2, 0.03 × 3; Mn2, majority 1.00 × 3, 0.99 × 2 and minority 0.10 × 2, 0.03 × 3."]}, "run_times": {"relaxation_and_ground_state": ["The learned potential PET-OMat, first guess at the structure, which DFT may not use (15 atoms): 7 s on 4 vCPUs (AMD EPYC).", "r²SCAN+U+rVV10 single point, 6 runs (15 atoms, spin-polarised): from 9 s (25 k-points, light settings) to 24 s (36 k-points, light settings) on 4 vCPUs (Intel Xeon), summing to 99 s.", "r²SCAN+U+rVV10 single point, 10 runs (spin-polarised): from 8 s (30 atoms, 16 k-points, light settings) to 15 s (30 atoms, 64 k-points) on 16 vCPUs (Intel Xeon), summing to 1.9 min.", "r²SCAN+U+rVV10 relaxation, 2 runs (spin-polarised): 14 s (15 atoms, 25 k-points, 6 steps) and 21 s (30 atoms, 16 k-points, 5 steps) on 16 vCPUs (Intel Xeon).", "r²SCAN+U+rVV10 single point with band energies, 2 runs (30 atoms, 64 k-points, spin-polarised): 31 s (bands at 8 k-points) and 47 s (bands at 25 k-points) on 16 vCPUs (Intel Xeon).", "Together these used 67 vCPU-minutes."]}}